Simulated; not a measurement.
{"formula": "Ti7Co6", "space_group": "R-3m", "property": "a calculation that gave no result", "of": {"calculation": "magnetocrystalline anisotropy", "settings": {"functional": "r2SCAN", "self-consistent": false}}, "method": {"name": "magnetocrystalline anisotropy, for the crystal as relaxed in r²SCAN", "program": "dft"}, "notes": ["The remaining notes are on the crystal's structure and ground state.", "r²SCAN puts the magnetic metals Cr, Fe and Co too low in energy beside many of their compounds, so one that has been made can seem unstable, most of all where that element is among its competing phases."], "caution": "The crystal's structure or ground state is in some doubt; see the notes after the results.", "structure": {"cell": {"a": 4.916, "c": 24.657}, "sites": [["Ti", "3a", 0, 0, 0], ["Ti", "6c", 0, 0, 0.167], ["Ti", "6c", 0, 0, 0.3423], ["Ti", "6c", 0, 0, 0.4472], ["Co", "18h", 0.1642, 0.8358, 0.7448]], "relaxed_in": "r²SCAN", "starting_structure": "a calculated one from the Open Quantum Materials Database"}, "ground_state": {"method": "r²SCAN", "program": "dft", "energy_above_hull_meV_per_atom": 157, "magnetic_order": "antiferromagnetic", "kind_of_order_is_decided_in_this_method": false}, "notes_on_the_results": {"notes": ["The anisotropy is not settled, since the spins' response to spin–orbit coupling comes out unstable. An unstable response may be the method's fault, or the calculated collinear order may be no minimum.", "The remaining notes are on the crystal's structure and ground state.", "The magnetic order is undecided, since the lowest states are too close to rank with confidence. DFT often gives a metal weak moments that the real one lacks, so this one's may not be real."]}, "run_times": {"this_calculation": ["r²SCAN single point with force-theorem magnetic anisotropy, stopped by an error, 3 runs (26 atoms, 128 k-points, spin-polarised): 2.8 to 4.3 min each on 16 vCPUs, summing to 10 min."]}}